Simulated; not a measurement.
{"fragment": "NH2", "formula": "H2N", "covered_by": "F*, 12 in the cell, or 11.9 a nm²", "face": "Rh(111)", "about": "Part of a network of reactions for the thermal atomic layer deposition of Rh on itself. The slab was cut from the crystal at rev-vdW-DF2's lattice (a = 3.811 Å), and is 6.6 Å thick, with its lowest 50% of atoms held. In rev-vdW-DF2's tests of this slab with Cl, CO and an adatom, a finer k-mesh than the energies' moved an energy of adsorption by up to 0.01 eV (0.6%), a wider cell (where the site was the same) by 0.04 eV (2.1%), and more held layers by 0.06 eV (3.0%), where the percentages are of those energies' mean size. The clean slab has no moment in rev-vdW-DF2, but r²SCAN+rVV10 has a magnetic state that is 3 meV an atom lower, which isn't used.", "method": "Plane-wave PAW DFT in our DFT code. rev-vdW-DF2 made the structures and vibrations, from starts that learned potentials proposed, and r²SCAN+rVV10, optB88-vdW and RPBE are single points on those structures. optB88-vdW is close kin to rev-vdW-DF2, so their agreement shows little. RPBE has no dispersion, so it binds large fragments too weakly, to the slab and to each other. A star marks what is adsorbed. Energies are electronic, with no zero-point energy unless they say so. PET-MAD ran with D3 dispersion. The slab is Rh64, with its lowest 32 atoms held, in a cell of 1.01 nm² by 22.5 Å, with a dipole correction. Its k-mesh is 2×2 shifted for structures and 3×3 shifted for energies, which are extrapolated from a Gaussian smearing of 0.2 eV. Each energy had a search for lower electronic states. rev-vdW-DF2's also tested for a magnet, and the other methods have spin only where it found one. In a bond or a structure the slab's atoms are marked (s) and the layer's (l), and z is from the slab's highest atom under the layer alone. Atoms count as bonded within 1.22 times the sum of their covalent radii plus 0.1 Å, and hollows of different stacking aren't told apart. Wavenumbers are with the slab held still, so by the reduced mass the stretch of a bond to one of its atoms is too low, by up to about half where that atom is much the lighter. The layer is held still too, so the stretch of a heavy atom's bond to one of its light atoms can be several times too low. The layer's copies are spectators, and whatever the equation names is added to them. Every structure has that same count, which stay whole on the slab but are arranged anew, and its energy is taken against the layer alone, as its own search arranged it, which needn't be the lowest way. What is added can squeeze the spectators into the rest of a small cell, which can cost more than on a wide face at this coverage. Only a metal atom that is added, bare or in a complex, may bond to spectators, and not if one of its ligands is their like. Any other bond to one counts as another species, and so as another step. Whether such a layer would form, or last at a process's temperature, isn't tested here.", "the_layer_alone_in_rev-vdW-DF2": {"copies_by_their_bonds": {"F to 2 Rh": 6, "F to 1 Rh": 4, "F to 3 Rh": 2}}, "known_errors": ["Against 9 binding energies of H, O and small molecules on Ru, Rh and Ir, derived from measurements, the mean absolute error was 0.33 eV (29% of the mean size) in rev-vdW-DF2, 0.49 (43%) in r²SCAN+rVV10, 0.33 (29%) in optB88-vdW and 0.29 (25%) in RPBE. In rev-vdW-DF2, all of them were too strong. RPBE's error is mostly that of NH₃ and two alkanes, which it binds too weakly or not at all. In rev-vdW-DF2, 7 differences between them of over 0.2 eV (0.61 on average) were 25% off, and 100% had the right sign. So rev-vdW-DF2 missed our pass mark (0.2 eV and 25%, with differences under 50% off and 85% right in sign). Trends between faces are barely tested. No measured case had a halogen, a precursor or a large ligand, or was on Mo or a compound.", "That check is of clean faces. Among spectators only two values were checked, water's binding among O on Ru and CO's barrier to burning among O on Rh (with 0.44 of a layer, against the measured 0.5), and the mean absolute error was 0.18 eV (20% of the mean size) in rev-vdW-DF2, 0.33 (37%) in r²SCAN+rVV10, 0.18 (21%) in optB88-vdW and 0.27 (30%) in RPBE. These are too few for a pass.", "A lower arrangement may exist. A fragment that is no step's reactant has seldom had such a start.", "Of 161 random states and tops on covered faces, a search twice as long from another seed found one lower by over 0.1 eV for 29 (18%), by 1.12 eV at most, and only a higher one for 25. It found one for 1 of the 2 that had none.", "In 14 random cases with no spin in the narrower cells, VASP's r²SCAN+rVV10 gave the saddles' heights over their two ends within 0.008 eV of this program's on average (1.0% of their mean size), and 0.04 eV at worst."], "search": "The learned potential PET-MAD relaxed 72 starts, and then 32 changes to the lowest. Some were set aside, as it bonded to a spectator (11 starts); a spectator rose out of contact with the slab (9 starts). Another learned potential relaxed the lowest again. DFT relaxed 5 of the proposed structures.", "reaction": "NH3(g) → NH2* + 0.5 H2(g)", "its_energy_eV": {"covered": {"rev-vdW-DF2": -0.32, "r²SCAN+rVV10": -0.52, "optB88-vdW": -0.31, "RPBE": 0.58, "range": "1.10 eV, 254% of their mean size (0.21 eV without RPBE)", "signs": "differ, but only by RPBE's"}, "clean": {"rev-vdW-DF2": -0.48, "r²SCAN+rVV10": -0.57, "optB88-vdW": -0.48, "RPBE": 0.08}}, "rise_from_the_clean_face_eV": {"rev-vdW-DF2": 0.17, "r²SCAN+rVV10": 0.06, "optB88-vdW": 0.17, "RPBE": 0.5, "range": "0.44 eV, 196% of their mean size (0.11 eV without RPBE)", "signs": "agree"}, "in_rev-vdW-DF2": {"bonded": "N to 2 Rh", "bonded_on_the_clean_face": "N to 2 Rh", "bonds_to_the_slab_Å": {"N1–Rh(s)": [1.99, 1.99]}, "own_bonds_Å": {"N1–H2": 1.04, "N1–H3": 1.04}, "bader_charge_e": 0.07, "bader_charges_e": {"N1": -0.91, "H2": 0.49, "H3": 0.49}, "work_function_eV": {"the_layer_alone": 8.14, "with_it": 7.57}, "wavenumbers_cm-1": "339 447 562 867 875 986 1406 3045 3161", "to_the_nearest_spectators_Å": ["H2–F(l) 1.73", "H3–F(l) 1.74", "N1–F(l) 2.76"], "structure_Å": "N1 0.00 0.00 1.65; H2 0.77 -0.45 2.20; H3 -0.76 0.45 2.20; Rh(s) -0.69 -1.16 0.19; Rh(s) 0.60 1.12 0.12; F(l) 2.27 -1.24 1.88; F(l) -2.29 1.21 1.86; F(l) 0.56 2.70 1.53"}, "run_times": ["a search for a fragment's layers with the learned potential PET-MAD (88 atoms): 1,709 s on 16 vCPUs (AMD EPYC).", "anneals by molecular dynamics, and relaxations with a learned potential, and not DFT (76 atoms): 104 s on one shared H100.", "relaxations with a learned potential, and not DFT, 2 runs (76 to 79 atoms): 2 s each on one shared H100.", "rev-vdW-DF2 relaxation of a slab in our DFT code, 10 runs (76 to 79 atoms): 58 to 246 s each on 16 vCPUs (AMD EPYC, Intel Xeon).", "rev-vdW-DF2 single point on a slab in our DFT code, with a search for lower electronic states, 3 runs (76 to 79 atoms): 21 to 356 s each on 16 vCPUs (AMD EPYC).", "a search for a fragment's poses with the learned potential PET-MAD (67 atoms): 59 s on 16 vCPUs (AMD EPYC).", "a search for a fragment's poses among spectators with the learned potential PET-MAD (79 atoms): 269 s on 16 vCPUs (AMD EPYC).", "r²SCAN+rVV10 single point on a slab in our DFT code, with a search for lower electronic states, 2 runs (76 to 79 atoms): 120 to 212 s each on 16 vCPUs (AMD EPYC, Intel Xeon).", "optB88-vdW single point on a slab in our DFT code, with a search for lower electronic states, 2 runs (76 to 79 atoms): 36 to 57 s each on 16 vCPUs (AMD EPYC).", "RPBE single point on a slab in our DFT code, with a search for lower electronic states, 2 runs (76 to 79 atoms): 35 to 50 s each on 16 vCPUs (AMD EPYC).", "rev-vdW-DF2 force constants of an adsorbate by finite differences in our DFT code (79 atoms): 247 s on 16 vCPUs (AMD EPYC)."]}